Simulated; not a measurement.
{"formula": "BaCuScTe2Se", "space_group": "Cmcm", "property": "point defect", "of": {"defect": "Mg on Sc's site"}, "method": {"name": "HSE06 supercell at one k-point, with the atoms held where r²SCAN+rVV10 left them after a search in PBEsol, and corrected for its size", "program": "VASP 6.6.1, with our DFT code for the band gap and the permittivities, and pydefect 0.10.1 for the correction"}, "notes": ["Charges from +1 to −1 were calculated, in a supercell of 48 atoms whose images lie 9.6 Å apart. There, at one mean-value k-point, away from Γ, VASP relaxed eight defect structures with PBEsol, and then, with r²SCAN+rVV10, the best at each charge that the defect held. A relaxation stops, often at its first step in the second functional, once it is predicted to gain under 4 meV more in the first or 8 meV in the second, and that gain is counted. One that runs out of steps may have up to 50 meV left. The size correction (after Kumagai and Oba) uses a static permittivity of 15 to 25 by axis.", "Only the nearest neighbours are listed, so longer bonds may be left out.", "A shallow level's depth isn't the hybrid's own, since the model takes its mass and permittivity from the study in r²SCAN.", "The remaining notes are on the crystal's structure and ground state.", "r²SCAN+rVV10 puts Cu's and Ag's filled d levels too high, so such a compound's gap is typically 0.6 to 1.1 eV too narrow, and can close.", "With spin–orbit coupling a gap in r²SCAN+rVV10 is usually too narrow, so it needn't be nearer the real one than the gap without."], "caution": "Some of these results are doubtful; see the notes after them.", "values": {"host_band_gap_eV": 1.01, "stable_charges": [0, -1], "transition_levels": [{"charges": "0/-1", "above_valence_band_eV": 0.01, "below_conduction_band_eV": 1.0, "kind": "shallow acceptor"}]}, "structure": {"cell": {"a": 4.225, "b": 14.522, "c": 10.556}, "sites": [["Ba", "4c", 0, 0.2656, 0.25], ["Cu", "4c", 0, 0.5277, 0.25], ["Sc", "4a", 0, 0, 0], ["Te", "8f", 0, 0.3652, 0.5535], ["Se", "4c", 0, 0.9393, 0.25]], "relaxed_in": "r²SCAN+rVV10", "starting_structure": "a calculated one from the Open Quantum Materials Database"}, "ground_state": {"method": "r²SCAN+rVV10", "program": "our DFT code", "energy_above_hull_meV_per_atom": 4, "magnetic_order": "none"}, "notes_on_the_results": {"notes": ["VASP then ran HSE06 on two of the defect's structures and on the perfect cell, with the atoms held. Those are the states that were stable in r²SCAN or might become so, and the hybrid hasn't tested any other charge. The valence-band top is the perfect cell's highest level, moved by r²SCAN's step from its k-point to the true top, and the gap of 1.0 eV is HSE06's by our DFT code. These values leave out spin–orbit coupling, which narrows the ground state's gap by 0.14 eV.", "As the Fermi level rises through the gap, the defect's charge goes from 0 to −1. (0/−1) is shallow: no deeper state of its hole was found, and a hydrogen-like model with a calculated band mass of 0.4 free-electron masses binds it by roughly 0.015 eV. No positive state was found to be stable in the gap.", "Counting from the valence-band top, the study from r²SCAN+rVV10's energies, in the same gap, has (0/−1) shallow, about 0.015 eV from the valence-band top by a hydrogen-like model.", "At a charge of −1, it has 2 Se at 2.80 Å and 4 Te at 2.92 Å, where Sc had 2 Se at 2.78 Å and 4 Te at 2.93 Å.", "In HSE06 some of the charge is in a band at a charge of 0, so that state is left out.", "These further numbers aren't settled. A state at a charge of 0 isn't counted, since some of the charge is in a band. If it is counted, then by HSE06's own states, at 0 and −1, (0/−1) lies 0.09 eV inside the valence band. The energy of so spread a hole depends on the cell. At its one k-point, the perfect crystal's highest filled level lies 0.30 eV below the valence-band top, and the hole gains up to 0.10 eV by exchange with itself."], "on_the_method": {"known_error": "Only two deep acceptors' levels were checked, which were 0.06 and 0.13 eV deeper than measured."}}, "run_times": {"this_property": ["Our DFT code, r²SCAN single point, 2 runs (12 atoms): 16 s (48 k-points) and 30 s (144 k-points) on 4 vCPUs (AMD EPYC).", "Our DFT code, r²SCAN single point with band energies (12 atoms, 96 k-points, bands at 99 k-points): 16 s on 16 vCPUs (AMD EPYC).", "Our DFT code, r²SCAN single point with band energies (12 atoms, 96 k-points, bands at 8 k-points): 22 s on 4 vCPUs (AMD EPYC).", "Our DFT code, HSE06 single point with band energies (12 atoms, 81 k-points, bands at 1 k-point): 3.4 min on 16 vCPUs (AMD EPYC).", "Our DFT code, HSE06 single point (12 atoms, 81 k-points): 3.7 min on 16 vCPUs (AMD EPYC).", "Our DFT code, r²SCAN single point with band energies (12 atoms, 81 k-points, bands at 4 k-points): 14 s on 4 vCPUs (Intel Xeon).", "Our DFT code, r²SCAN DFPT Γ-point phonons, permittivity and Born charges with their ground state (12 atoms, 96 k-points, 324-point k-mesh for the density and further k-points of its own for the field's response): 3.1 min on 16 vCPUs (AMD EPYC).", "pydefect, finite-size charge corrections, 11 runs: 2 to 3 s each on 4 vCPUs (AMD EPYC), summing to 24 s.", "Its runs, timed or not, include those on the perfect crystal, and the semilocal search for the defect's structures."]}}